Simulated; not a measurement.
{"material": "amorphous Ge₃₇As₂₆Ga₆S₃₁", "nominal_atomic_percent": {"As": 26.0, "Ga": 6.0, "Ge": 37.0, "S": 31.0}, "how_its_cells_were_made": "A learned potential (a NEP) cooled 6 melts of about 100 atoms (starting temperature 1200 K) at 0.7 K/ps, under 0.3 GPa, and another, PET-MAD, annealed them. VASP, in r²SCAN+rVV10 without spin, then relaxed each glass's atoms and volume at 0 K. The melts were cooled under a load, which was chosen to bring six trial glasses near their measured densities. So fast a quench leaves more disorder than a real glass has, and the composition may really crystallise or unmix.", "cells": 6, "density": {"method": "The volume that VASP's r²SCAN+rVV10 gave after the learned potential's quench.", "known_error": "It was about 4% under the measured density in 32 chalcogenide glasses and films.", "g_per_cm3": 4.21}, "thermal_conductivity": {"method": "Calculated by the harmonic theory of Allen and Feldman, in r²SCAN+rVV10 without spin, by our plane-wave PAW DFT code. That relaxed each cell's atoms again at its volume, to 0.003 eV/Å, and found its force constants by perturbation theory, at 420 eV and Γ. They were interpolated to 4×4×4 wavevectors, with the long-ranged forces of the Born charges. Those forces are left out in cells 2, 3, 4, 5 and 6, and the levels there are smeared by 0.05 eV. A mode's diffusivity sums its couplings to the others by the heat flux, and we gave that sum's delta function a Gaussian's standard deviation of 0.55 to 0.57 meV, which is four spacings of the lower half of the modes. The modes have Bose–Einstein statistics, and the structure is frozen at every temperature. Anharmonicity, the long free paths of sound waves, any electrons' heat and a film's interfaces are left out.", "known_error": "It usually reads low, and it failed its check on changes. For about 35 chalcogenide glasses and films at room temperature, it gave a median of about 0.75 of the measured value, and 0.6 to 1.15 for eight in ten. Most bulk selenides read about 0.7, as did Ge₂Sb₂Te₅, the best-measured film, while one laboratory's films and two Te-rich glasses mostly read high. It followed the changes among bulk Ge–Ga–Se glasses, but among like tellurides it did worse than assuming none. Other temperatures are unchecked, and many such glasses soften or crystallise below 600 K.", "numerical_tests": "In tests on about ten chalcogenide cells, another k-point moved the value at 300 K by up to 4%, and the recommended 500 eV by about 1% at most. Leaving out the Born charges' forces lowered it by 2 to 6%. VASP's force constants, with our own sum, gave 7% more in one cell. Twice the atoms moved GeSe₂'s by −1 ± 3%.", "at_300_k_w_per_m_k": 0.251, "its_standard_error_over_the_cells": 0.004, "by_cell_at_300_k_w_per_m_k": {"1": 0.265, "2": 0.248, "3": 0.253, "4": 0.236, "5": 0.258, "6": 0.249}, "thermal_diffusivity_at_300_k_mm2_per_s": 0.157, "by_temperature_w_per_m_k": {"100 K": 0.213, "150 K": 0.234, "200 K": 0.244, "250 K": 0.248, "300 K": 0.251, "400 K": 0.254, "500 K": 0.256, "600 K": 0.256}, "notes_on_the_results": {"cautions": ["Cell 3: Its response to a field was very uneven, or off by over 10% by the program's estimate, so it was run again without the field.", "Cell 5: Its response to a field was very uneven, or off by over 10% by the program's estimate, so it was run again without the field."]}}, "minimum_thermal_conductivity": {"method": "Cahill and Pohl's formula, for comparison, with the speeds of sound from Voigt's averages of VASP's r²SCAN+rVV10 elastic constants. For those a learned potential proposed how the ions follow a strain.", "known_error": "It reads high. For about 35 chalcogenides, the value at 300 K was a median 1.3 times the measured one, and 1.1 to 2.1 for eight in ten. Such cells' Young's moduli average about 14% under the measured ones, so the speeds are probably a little low.", "longitudinal_and_transverse_speeds_km_per_s": [3.59, 2.05], "at_300_k_w_per_m_k": 0.5, "at_high_temperature_w_per_m_k": 0.52}, "thermodynamics": {"method": "Our harmonic sums over the same r²SCAN+rVV10 modes of our DFT code, at constant volume.", "known_error": "They weren't checked against measurements. They leave out anharmonicity, expansion, the glass transition and the configurational entropy.", "heat_capacity_j_per_g_k": {"100 K": 0.242, "150 K": 0.31, "200 K": 0.347, "250 K": 0.367, "300 K": 0.38, "400 K": 0.393, "500 K": 0.4, "600 K": 0.404}, "vibrational_entropy_at_300_k_j_per_k_and_mole_of_atoms": 33.6, "zero_point_energy_mev_per_atom": 34.6}, "vibrations": {"method": "Our sums over the same harmonic r²SCAN+rVV10 modes and Allen–Feldman diffusivities of our DFT code, with the cells pooled. A participation ratio is 1 where all atoms share a mode's energy equally.", "known_error": "They weren't checked against measurements. In four cells of various glasses, VASP's wavenumbers agreed within about 5 cm⁻¹ (root mean square). So small a cell describes the lowest band poorly, and overstates a localised mode's participation ratio.", "columns": ["per cent of the modes", "their mean diffusivity in mm²/s", "per cent of the conductivity at 300 K", "their mean participation ratio at Γ", "per cent of the infrared intensity at Γ, by the Born charges of cell 1"], "by_wavenumber_per_cm": {"0 to 50": [6.1, 0.569, 23.8, 0.45, 1.3], "50 to 100": [20.5, 0.288, 40.5, 0.49, 5.0], "100 to 150": [18.3, 0.17, 20.9, 0.42, 8.4], "150 to 200": [10.8, 0.08, 5.6, 0.27, 7.8], "200 to 250": [15.2, 0.05, 4.7, 0.21, 15.1], "250 to 300": [11.8, 0.032, 2.3, 0.15, 18.5], "300 to 350": [8.8, 0.028, 1.4, 0.09, 23.9], "350 to 400": [7.4, 0.02, 0.8, 0.08, 18.9], "400 to 450": [1.0, 0.008, 0.0, 0.04, 1.1]}}, "run_times": ["r²SCAN+rVV10 relaxation, perturbation theory with a field and Allen–Feldman sums in our DFT code, 3 runs (100 atoms): 907 to 936 s each on 16 vCPUs (AMD EPYC).", "r²SCAN+rVV10 relaxation, perturbation theory and Allen–Feldman sums in our DFT code, 5 runs (100 atoms): 772 to 980 s each on 16 vCPUs (AMD EPYC)."]}